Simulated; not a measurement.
{"formula": "RbNp2SbS8", "space_group": "Cm", "property": "electric field gradients and quadrupole couplings", "method": {"name": "r²SCAN+rVV10", "program": "dft", "known_error": "In our tests on 74 crystals, none a known magnet or with a U, 83 quadrupole couplings lay typically 10% from the measured ones, but small ones can be far off, and in four salts with nearly degenerate d orbitals Fe's Mössbauer splittings were mostly 1.6 to 3 times too large."}, "notes": ["The gradients are for atoms at rest. Vzz is the tensor's principal value of largest size. A coupling is the size of eQVzz/h, for the isotope's tabulated quadrupole moment Q (Stone, IAEA, INDC(NDS)-0833, 2021). A site's number counts its element's sites in the structure's order.", "Spin–orbit coupling is left out, which can move the gradients at and beside Np and Sb. In our tests it moved some heavy elements' by next to nothing, and Bi's in Bi₂Se₃ by over half.", "The gradients are those of the magnetic state, whose order, uneven filling of the orbitals or slight distortion can give a site a gradient or an asymmetry that the structure's symmetry forbids. Where it makes a site's atoms differ, the largest is given. An NQR line leaves out the hyperfine field of that order, which would split it.", "The remaining notes are on the crystal's structure and ground state.", "A partly filled 5f shell has several states in r²SCAN, and a calculation can end in one that is up to 0.1 eV per atom above the lowest, with another gap and another ranking of the magnetic orders.", "The ground state's moments on neptunium are the spins alone, without the orbital moments that spin–orbit coupling brings. The real moments on neptunium, and their order, may be quite different, or they may vanish.", "r²SCAN puts the filled 5f levels of neptunium too high and the empty ones too low, so the real gap may be much wider than r²SCAN's.", "r²SCAN+rVV10 can choose the wrong magnetic order, or give one to a crystal that really has none."], "caution": "The crystal's structure or ground state is in some doubt; see the notes after the results.", "structure": {"cell": {"a": 7.996, "b": 11.102, "c": 7.177, "beta": 106.41}, "sites": [["Rb", "2a", 0, 0, 0], ["Np", "4b", 0.1296, 0.2519, 0.5304], ["Sb", "2a", 0.456, 0, 0.838], ["S", "2a", 0.1603, 0, 0.6175], ["S", "2a", 0.6445, 0, 0.6212], ["S", "4b", 0.3227, 0.1653, 0.2828], ["S", "4b", 0.3153, 0.3506, 0.2938], ["S", "4b", 0.4467, 0.2396, 0.7956]], "relaxed_in": "r²SCAN+rVV10", "starting_structure": "a guess, made by putting other elements into another crystal's structure, and relaxing or resizing it with learned potentials"}, "values": {"sites": {"Rb": {"Vzz_1e21_V_per_m2": 2.46, "asymmetry": 0.6, "isotope": "87Rb", "quadrupole_coupling_size_MHz": 7.95, "highest_NQR_line_MHz": 4.21}, "Np": {"Vzz_1e21_V_per_m2": null}, "Sb": {"Vzz_1e21_V_per_m2": -21.8, "asymmetry": 0.68, "Vzz_axis": "at 50° to its shortest bond (to S)", "isotope": "121Sb", "quadrupole_coupling_size_MHz": 286, "highest_NQR_line_MHz": 79.7}, "S1": {"Vzz_1e21_V_per_m2": 11.8, "asymmetry": 0.29, "isotope": "33S", "quadrupole_coupling_size_MHz": 19.8, "highest_NQR_line_MHz": 10.0}, "S2": {"Vzz_1e21_V_per_m2": 11.7, "asymmetry": 0.34, "isotope": "33S", "quadrupole_coupling_size_MHz": 19.6, "highest_NQR_line_MHz": 10.0}, "S3": {"Vzz_1e21_V_per_m2": 22.9, "asymmetry": 0.07, "isotope": "33S", "quadrupole_coupling_size_MHz": 38.5, "highest_NQR_line_MHz": 19.2}, "S4": {"Vzz_1e21_V_per_m2": 23.0, "asymmetry": 0.07, "isotope": "33S", "quadrupole_coupling_size_MHz": 38.6, "highest_NQR_line_MHz": 19.3}, "S5": {"Vzz_1e21_V_per_m2": 6.35, "asymmetry": 0.08, "isotope": "33S", "quadrupole_coupling_size_MHz": 10.7, "highest_NQR_line_MHz": 5.34}}}, "ground_state": {"method": "r²SCAN+rVV10", "program": "dft", "energy_above_hull_meV_per_atom": 0, "magnetic_order": "ferromagnetic", "kind_of_order_is_decided_in_this_method": false}, "notes_on_the_results": {"notes": ["In 10²¹ V/m², Vzz comes out as −16.5 (asymmetry 0.53) at Np. That isn't given as a value, since the f shell may be partly filled, and this calculation can't be relied on for which of its orbitals are filled.", "By Löwdin's projections, Sb's p orbital along the axis of Vzz holds 0.96 electrons, and the two across it 0.73 each on average. These counts move charge from anions to cations, so they compare only between sites with like neighbours, and to about 0.03 electron. In our tests such counts followed large changes of a gradient, but not always those of about 10%.", "The remaining notes are on the crystal's structure and ground state.", "The magnetic order is undecided, since the lowest states are too close to rank with confidence.", "The magnetic order is in doubt, since the runs that ranked the orders may have filled the orbitals differently."]}, "run_times": {"this_property": ["r²SCAN+rVV10 single point with electric field gradients (12 atoms, 128 k-points, spin-polarised): 4.7 min on 16 vCPUs (Intel Xeon).", "r²SCAN+rVV10 single point (12 atoms, 128 k-points, spin-polarised): 5.8 min on 16 vCPUs (Intel Xeon).", "Together these used 2.8 vCPU-hours."]}}